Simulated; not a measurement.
{"formula": "Mg5NbIr6", "space_group": "Immm", "property": "Bader charges", "method": {"name": "r²SCAN, with Bader's analysis of the density", "program": "our DFT code", "known_error": "In our tests on over 100 crystals, our DFT code's and VASP's mean charges of an element differed by 0.01 e in the median, and by about 0.3 e at most, in perchlorates, where our DFT code's match a calculation with all the electrons."}, "notes": ["Sites are numbered by element in the order of the structure's list, and are given only where an element's atoms differ by 0.05 e or more.", "A Bader charge is not an oxidation state: in a salt it's usually smaller, and in an alloy it also counts how the atoms share the space.", "Our own script averages the atoms' charges, and gives any maximum of the density on a bond between two like atoms of a non-metal or metalloid to those atoms.", "Electrons between the atoms, as in an electride, count as an atom's unless the density has a maximum there.", "The values leave out spin–orbit coupling."], "structure": {"cell": {"a": 4.385, "b": 6.235, "c": 13.116}, "sites": [["Mg", "2a", 0, 0, 0], ["Mg", "4i", 0, 0, 0.3305], ["Mg", "4j", 0.5, 0, 0.1672], ["Nb", "2d", 0.5, 0, 0.5], ["Ir", "4h", 0, 0.2472, 0.5], ["Ir", "8l", 0, 0.2521, 0.1644]], "relaxed_in": "r²SCAN", "starting_structure": "a calculated one from the Alexandria database"}, "values": {"mean_charges_e": {"Mg": 1.62, "Nb": 1.59, "Ir": -1.62}, "charges_of_unlike_sites_e": {"Ir1": -1.54, "Ir2": -1.65}, "mean_basin_volumes_Å3": {"Mg": 4.8, "Nb": 11.6, "Ir": 24.0}}, "ground_state": {"method": "r²SCAN", "program": "our DFT code", "energy_above_hull_meV_per_atom": 20, "magnetic_order": "none"}, "run_times": {"this_property": ["Our DFT code, r²SCAN single point with Bader charges (12 atoms, 480 k-points): 61 s on 4 vCPUs (Intel Xeon)."]}}